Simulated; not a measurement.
{"formula": "CaMnIrGe2", "space_group": "I-4m2", "property": "magnetic ground state among collinear orders", "method": {"name": "r²SCAN", "program": "dft", "known_error": "On metals of V to Ni other than oxides and halides in our tests, it told rightly whether a magnet has a net moment or is an antiferromagnet in 82 of 96, made strong magnets' net moments 14% too large on average, and gave moments to 13 of 22 that have no magnetic order. Its competing phases and elements may have used any of our builds. Put on one zero, their energies agreed within 0.13 meV per atom in nine of ten, but about one magnetic run in fifty ended in another state."}, "notes": ["The moments are spins alone, and a site's is that within a sphere whose radius is about 0.4 of its atom's shortest bond.", "The values with spin–orbit coupling rest on a further run, with no atom moved and the spins started along c. All the others leave it out.", "Plain r²SCAN's moments in the antiferromagnetic metals that we tested were about right where the measured ones are large, but 1 to 2 μB too high where those are about 2 μB or less. Plain r²SCAN also gives moments, small or large, to many metals that have no magnetic order."], "caution": "Some of these results are doubtful; see the notes after them.", "values": {"magnetic_order": "antiferromagnetic", "kind_of_order_is_decided_in_this_method": true, "net_moment_μB_per_formula_unit": 0.0, "site_moments_μB": {"Mn": [3.44, -3.44], "Ge": [0.07, -0.07, 0.0]}, "with_spin_orbit": {"sizes_of_spin_moments_μB": {"Mn": 3.43}}, "without_it_on_the_same_k_points": {"sizes_of_spin_moments_μB": {"Mn": 3.44}}, "list_of_orders": [{"order": "spins opposed in 1/4 of the Mn–Mn pairs at 4.04 Å and 1/4 at 6.14 Å", "energy_meV_per_magnetic_atom": -17.0}, {"order": "the ground state's order (spins opposed in half of the Mn–Mn pairs at 4.04 Å and half at 6.14 Å)", "energy_meV_per_magnetic_atom": -13.6}, {"order": "parallel spins", "energy_meV_per_magnetic_atom": 0}, {"order": "spins opposed in none of the Mn–Mn pairs at 4.04 Å and all at 6.14 Å", "energy_meV_per_magnetic_atom": 21}, {"order": "spins opposed in all of the Mn–Mn pairs at 4.04 Å and half at 6.14 Å", "energy_meV_per_magnetic_atom": 193}]}, "structure": {"cell": {"a": 4.05, "c": 10.919}, "sites": [["Ca", "2a", 0, 0, 0], ["Mn", "2c", 0, 0.5, 0.25], ["Ir", "2d", 0, 0.5, 0.75], ["Ge", "4e", 0, 0, 0.3821]], "relaxed_in": "r²SCAN", "starting_structure": "a calculated one from the Alexandria database"}, "ground_state": {"method": "r²SCAN", "program": "dft", "energy_above_hull_meV_per_atom": 3}, "notes_on_the_results": {"notes": ["By their coarse meshes of k-points, the list's energies can be several meV off.", "Spins are opposed in half of the Mn–Mn pairs at 4.05 Å and in all at 5.73 Å. The spins form alternating (101) layers, 3.8 Å apart.", "This is the lowest state found from five collinear starts. The list's distances and energies, per Mn, are from rougher runs with fewer k-points, on the structure relaxed from parallel spins. With the two compared states relaxed and with the full k-points, this state lies 15.9 meV per Mn below parallel spins. The order that is lowest in the list ends 1.5 meV per Mn above this one.", "By our own fit to the orders' energies, the couplings compete. So a non-collinear order, which this search leaves out, may be lower.", "In its magnetic order, a distortion shifts atoms by up to 0.02 Å, which is averaged out in the structure that is given."]}}